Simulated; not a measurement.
{"formula": "Ni2PtSi", "space_group": "P4/mmm", "property": "orbital make-up of the electronic states", "method": {"name": "r²SCAN, with Löwdin's projections of the states", "program": "our DFT code", "known_error": "In our tests on 61 crystals, our DFT code and VASP agreed within 0.05 eV on a centre and 1 point on a share nine times in ten, but another choice of orbitals often changes a share by 10 to 60% of itself, and typically moves a centre by 0.1 eV, or by 0.3 for an early metal's d and 0.7 for a metal's p."}, "notes": ["Our DFT code projects the states on free atoms' orbitals, made orthogonal by Löwdin's method, and our own script averages over energy, so counts and shares are approximate.", "A shell's centre is the mean energy of the middle 80% of its filled states, over all its element's atoms, and its marks are the means around their 10% and 90% points. Its count includes its share of the bonds, so a formally empty shell has one too.", "Energies are from the Fermi level, and states are counted down to −12 eV, or −17 for Si 3p. A shell may have gaps between its marks, so its centre is a mean and needn't be a level. Weight in a distant band can pull a mark far out, and the centre too.", "Densities of states are of both spins, and are converged to about 5%, except beside narrow peaks and in dips. Those at the Fermi level are averaged over about 0.1 eV, so beside a steep edge they take in its tail.", "The rest of the states lies in shells that aren't named, such as most elements' outer s, or in no orbital, as between the atoms. Most metals' empty p shells aren't projected on, so their neighbours' counts and shares take in part of that weight.", "These states are calculated without spin–orbit coupling, which would split Pt 5d."], "values": {"filled_shells": {"Ni 3d": {"electrons_per_atom": 8.9, "centre_eV": -1.95, "lower_mark_eV": -4.4, "upper_mark_eV": -0.7}, "Pt 5d": {"electrons_per_atom": 9.0, "centre_eV": -4.59, "lower_mark_eV": -6.8, "upper_mark_eV": -1.5}, "Si 3p": {"electrons_per_atom": 2.9, "centre_eV": -5.44, "lower_mark_eV": -8.1, "upper_mark_eV": -2.3}}, "states_at_the_fermi_level_per_eV_per_atom": 0.37, "mean_states_per_eV_per_atom_in_ranges_from_the_fermi_level": {"−1.5 to 0 eV": 1.5, "−0.3 to 0 eV": 0.68, "0 to 0.3 eV": 0.3, "0 to 1.5 eV": 0.44}, "shares_at_the_fermi_level_percent": {"Ni 3d": 74, "Pt 5d": 19, "Si 3p": 6, "the rest": 2}, "states_at_the_fermi_level_per_eV_per_atom_of_its_element": {"Ni 3d": 0.54, "Pt 5d": 0.27, "Si 3p": 0.087}}, "structure": {"cell": {"a": 3.604, "c": 3.65}, "sites": [["Ni", "2e", 0, 0.5, 0.5], ["Pt", "1a", 0, 0, 0], ["Si", "1c", 0.5, 0.5, 0]], "relaxed_in": "r²SCAN", "starting_structure": "a calculated one from the Alexandria database"}, "ground_state": {"method": "r²SCAN", "program": "our DFT code", "energy_above_hull_meV_per_atom": 64, "magnetic_order": "none"}, "notes_on_the_results": {"notes": ["Within 1.5 eV of the Fermi level the density of states, per eV and atom and averaged over about 0.1 eV, is highest (3.23) at −1.45 eV. It stays above half of that from −1.93 to −0.88 eV, which reaches beyond those 1.5 eV. Within 1.5 eV of the Fermi level it is lowest (0.30) at +0.15 eV.", "The remaining notes are on the crystal's structure and ground state.", "Another structure of this formula, one from Alexandria in space group Fmmm, lies 14 meV per atom below the crystal."]}, "run_times": {"this_property": ["Our DFT code, r²SCAN single point with density of states (4 atoms, 10×10×10 k-mesh, 18×18×18 k-mesh for the density of states): 32 s on 4 vCPUs (Intel Xeon)."]}}